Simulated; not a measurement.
{"formula": "WO(PO4)", "space_group": "P2_12_12_1", "property": "band gap", "method": {"name": "HSE06, without phonons or spin–orbit coupling", "program": "dft", "known_error": "In our one test on a magnet of a 4d or 5d metal HSE06's gap was about 2 eV wider than the measured one, and in 44 magnetic insulators of 3d metals it missed by 0.7 eV on average."}, "notes": ["Those differ slightly, which adds to the error of any difference between the runs, and can by itself fail a check.", "The least direct gap is taken within one spin.", "Spin–orbit coupling, which is left out, may change this gap.", "An atomic sphere holds only a third to three quarters of a 4d or 5d ion's spin.", "Coordinates of k are in the reciprocal axes of the conventional cell.", "The remaining notes are on the crystal's structure and ground state.", "The gap in r²SCAN+U may be too narrow, but a U on Mo or W can also open a gap in a crystal that is really a metal.", "The magnetic orders were compared without spin–orbit coupling, which is strong on W, and can change which is lowest.", "r²SCAN+U can choose the wrong magnetic order, or give one to a crystal that really has none.", "A U can give moments to a compound with one d electron that really has none, as it does the metal SrVO₃, and VO₂, whose ions really pair.", "With a U, an order of the d orbitals can distort a crystal far more than it really does."], "caution": "Some of these results are doubtful; see the notes after them.", "values": {"band_gap_eV": 0.91, "gap_type": "indirect", "valence_top_at": "zone-boundary point k = (0, 0.5, 0)", "conduction_bottom_at": "Γ", "least_direct_gap_eV": 0.94, "least_direct_gap_at": "zone-boundary point k = (0, 0.5, 0)", "band_gap_with_spin_orbit_eV": null, "sizes_of_the_largest_moments_within_atomic_spheres_μB": {"W": 0.38}}, "structure": {"cell": {"a": 5.197, "b": 6.65, "c": 11.21}, "sites": [["W", "4a", 0.2484, 0.079, 0.0636], ["P", "4a", 0.2343, 0.7201, 0.8433], ["O", "4a", 0.0166, 0.2753, 0.9841], ["O", "4a", 0.0332, 0.1245, 0.6482], ["O", "4a", 0.0648, 0.429, 0.3914], ["O", "4a", 0.2014, 0.2384, 0.2133], ["O", "4a", 0.2457, 0.915, 0.914]], "relaxed_in": "r²SCAN+U (U = 3 eV on W)", "starting_structure": "a calculated one from the Materials Project"}, "ground_state": {"method": "r²SCAN+U", "program": "dft", "energy_above_hull_meV_per_atom": 0, "band_gap_eV": 1.03, "band_gap_with_spin_orbit_eV": 1.02, "magnetic_order": "ferromagnetic"}, "notes_on_the_results": {"notes": ["Both edges belong to the majority spin.", "HSE06 can hold up moments and open a false gap in a compound of a 4d or 5d metal that is really a metal, as many ruthenates and molybdates are.", "HSE06 with spin–orbit coupling isn't set up here for magnets. The change that the coupling makes in r²SCAN+U would leave a gap of 0.90 eV, but what it does to this partly filled shell there needn't hold in HSE06.", "The remaining notes are on the crystal's structure and ground state.", "The crystal's relaxation began in space group Pnma with 28 atoms in the primitive cell, and didn't keep that symmetry."]}, "run_times": {"this_property": ["HSE06 single point with band energies (28 atoms, 16 k-points, bands at 5 k-points, spin-polarised): 1.8 min on 16 vCPUs (AMD EPYC).", "PBEsol+U single point, 2 runs (28 atoms, 6 k-points, spin-polarised): 12 to 17 s each on 4 vCPUs (AMD EPYC).", "PBEsol+U search for the lowest filling of the orbitals (28 atoms, 6 k-points, spin-polarised, light settings): 1.9 min on 4 vCPUs (AMD EPYC).", "HSE06 single point with band energies (28 atoms, 16 k-points, bands at 5 k-points, spin-polarised): 7.8 min on 16 vCPUs (AMD EPYC).", "Together these used 2.7 vCPU-hours."]}}